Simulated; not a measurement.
{"formula": "KPdInCl6", "space_group": "P312", "property": "effective masses", "method": {"name": "r²SCAN+rVV10 without spin–orbit coupling or phonons, as the bare bands' conductivity masses, averaged over each edge's carriers at 300 K", "program": "The DFT code and BoltzTraP2 26.3.1"}, "notes": ["A carrier's mass is the harmonic mean over directions.", "The distance to the next band is the least at one k-point, among the states within 0.1 eV of the edge.", "The masses are averaged over magnetic domains.", "Spin–orbit coupling on its heavy atoms can change the masses markedly.", "The moments are held in their order, which a real crystal may have lost at 300 K. Another order, even of nearly the same energy, can halve or double a heavy mass.", "The remaining notes are on the crystal's structure and ground state.", "Without a U, the gap in r²SCAN+rVV10 of a compound with moments on an open d shell can be several times too narrow.", "r²SCAN+rVV10 can choose the wrong magnetic order, or give one to a crystal that really has none."], "caution": "Some of these results are doubtful; see the notes after them.", "values": {"electron_mass_mₑ": 15, "electron_masses_by_direction_mₑ": {"in the ab plane": 18, "along c": 11}, "electron_density_of_states_mass_mₑ": 11, "effective_density_of_conduction_states_at_300_K_per_cm3": 9.7e+20, "distance_to_the_next_conduction_band_of_its_spin_eV": 0.0, "hole_mass_mₑ": 27, "hole_masses_by_direction_mₑ": {"in the ab plane": 22, "along c": 46}, "hole_density_of_states_mass_mₑ": 17, "effective_density_of_valence_states_at_300_K_per_cm3": 1.7e+21, "distance_to_the_next_valence_band_of_its_spin_eV": 0.0}, "structure": {"cell": {"a": 6.514, "c": 6.756}, "sites": [["K", "1a", 0, 0, 0], ["Pd", "1d", "1/3", "2/3", 0.5], ["In", "1f", "2/3", "1/3", 0.5], ["Cl", "6l", 0.001, 0.3664, 0.713]], "relaxed_in": "r²SCAN+rVV10", "starting_structure": "a calculated one from the Alexandria database"}, "ground_state": {"method": "r²SCAN+rVV10", "program": "dft", "energy_above_hull_meV_per_atom": 35, "magnetic_order": "antiferromagnetic"}, "notes_on_the_results": {"notes": ["The gap of these bands, 1.52 eV, is well under HSE06's, 2.74, so their edges may be other states than the real ones, or have other shapes.", "The magnetic cell is twice as large as the crystal's primitive cell. That folds the bands, so the next band can be the same one, brought from another wavevector."], "on_the_method": {"known_error": "We have no test on magnets or on bands as narrow as its electrons' and holes', whose masses depend strongly on the functional, and whose real carriers often hop as small polarons."}}, "run_times": {"this_property": ["r²SCAN+rVV10 single point with band energies, 5 runs (18 atoms, 96 k-points, spin-polarised): from 62 s (bands at 42 k-points) to 4.3 min (bands at 320 k-points) on 16 vCPUs (Intel Xeon), summing to 13 min.", "BoltzTraP2, band interpolation and Boltzmann transport (18 atoms, 8 bands, 270 irreducible k-points): 5 s on 4 vCPUs (AMD EPYC).", "Together these used 3.5 vCPU-hours."]}}